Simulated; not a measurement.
{"formula": "MgMoO4", "space_group": "C2/c", "property": "infrared spectrum", "method": {"name": "r²SCAN+rVV10, from the harmonic vibrations at Γ and the Born charges, with the response to a field in r²SCAN", "program": "dft", "known_error": "In our tests of r²SCAN on 200 measured infrared and Raman lines of 41 crystals, half of the frequencies were within 1.6% and nine in ten within 7%, soft ones worst, but no intensity was compared with a measurement."}, "notes": ["By symmetry, the optical modes are 8Ag + 10Bg, seen in Raman spectra alone; and 7Au + 8Bu, seen in infrared spectra alone.", "Only a few kinds of bond are examined in naming a mode's motion, so it may also stretch others.", "The lines are at their harmonic, transverse frequencies. Stability away from Γ wasn't calculated. Intensities are areas, averaged over directions and for a mole of the formula as it's written. A relative one has the largest as 100, and is null where symmetry forbids the line. Brackets give the direction of the field that is absorbed. Only the main shares of the kinetic energy are given.", "The remaining notes are on the crystal's structure and ground state.", "In a wide-gap oxide of Ti, V, Nb, Ta, Mo or W, the gap in r²SCAN+rVV10 is typically 0 to 15% below the measured edge of absorption, by our tests."], "caution": "The crystal's structure or ground state is in some doubt; see the notes after the results.", "values": {"infrared_active_lines": 15, "strongest_line_cm-1": 632, "its_intensity_km_per_mol": 1429, "total_intensity_km_per_mol": 4721, "highest_polar_longitudinal_frequency_cm-1": 970, "lines": [{"frequency_cm-1": 112, "symmetry": "Bg", "relative_intensity": null, "raman_active": true, "kinetic_energy": "Mo 72%, O 20%", "motion": "shifts MoO₄ groups"}, {"frequency_cm-1": 170, "symmetry": "Ag", "relative_intensity": null, "raman_active": true, "kinetic_energy": "O 57%, Mo 42%"}, {"frequency_cm-1": 192, "symmetry": "Bu (⊥ b)", "relative_intensity": 22, "raman_active": false, "kinetic_energy": "O 83%", "motion": "turns MoO₄ groups"}, {"frequency_cm-1": 195, "symmetry": "Bg", "relative_intensity": null, "raman_active": true, "kinetic_energy": "O 61%, Mo 31%", "motion": "shifts MoO₄ groups"}, {"frequency_cm-1": 199, "symmetry": "Au (∥ b)", "relative_intensity": 0, "raman_active": false, "kinetic_energy": "Mg 57%, O 25%, Mo 18%"}, {"frequency_cm-1": 209, "symmetry": "Ag", "relative_intensity": null, "raman_active": true, "kinetic_energy": "O 45%, Mg 30%, Mo 25%"}, {"frequency_cm-1": 223, "symmetry": "Au (∥ b)", "relative_intensity": 0, "raman_active": false, "kinetic_energy": "O 86%", "motion": "turns MoO₄ groups"}, {"frequency_cm-1": 226, "symmetry": "Bg", "relative_intensity": null, "raman_active": true, "kinetic_energy": "O 45%, Mo 27%, Mg 27%"}, {"frequency_cm-1": 234, "symmetry": "Bu (⊥ b)", "relative_intensity": 20, "raman_active": false, "kinetic_energy": "O 84%", "motion": "bends MoO₄ groups"}, {"frequency_cm-1": 252, "symmetry": "Ag", "relative_intensity": null, "raman_active": true, "kinetic_energy": "Mg 58%, O 30%", "motion": "stretches Mg–O"}, {"frequency_cm-1": 261, "symmetry": "Bu (⊥ b)", "relative_intensity": 0, "raman_active": false, "kinetic_energy": "O 56%, Mg 35%"}, {"frequency_cm-1": 301, "symmetry": "Bg", "relative_intensity": null, "raman_active": true, "kinetic_energy": "Mg 68%, O 31%"}, {"frequency_cm-1": 333, "symmetry": "Bu (⊥ b)", "relative_intensity": 9, "raman_active": false, "kinetic_energy": "O 40%, Mg 38%, Mo 22%"}, {"frequency_cm-1": 345, "symmetry": "Ag", "relative_intensity": null, "raman_active": true, "kinetic_energy": "O 96%", "motion": "bends MoO₄ groups"}, {"frequency_cm-1": 353, "symmetry": "Bg", "relative_intensity": null, "raman_active": true, "kinetic_energy": "O 70%, Mo 24%", "motion": "bends MoO₄ groups"}, {"frequency_cm-1": 368, "symmetry": "Au (∥ b)", "relative_intensity": 6, "raman_active": false, "kinetic_energy": "O 88%", "motion": "bends MoO₄ groups"}, {"frequency_cm-1": 391, "symmetry": "Bu (⊥ b)", "relative_intensity": 33, "raman_active": false, "kinetic_energy": "Mg 67%, O 29%", "motion": "stretches Mg–O"}, {"frequency_cm-1": 397, "symmetry": "Bg", "relative_intensity": null, "raman_active": true, "kinetic_energy": "O 75%, Mg 19%", "motion": "stretches Mg–O"}, {"frequency_cm-1": 409, "symmetry": "Bg", "relative_intensity": null, "raman_active": true, "kinetic_energy": "Mg 54%, O 38%", "motion": "stretches Mg–O"}, {"frequency_cm-1": 421, "symmetry": "Au (∥ b)", "relative_intensity": 8, "raman_active": false, "kinetic_energy": "O 86%", "motion": "bends MoO₄ groups"}, {"frequency_cm-1": 423, "symmetry": "Ag", "relative_intensity": null, "raman_active": true, "kinetic_energy": "O 93%", "motion": "bends MoO₄ groups"}, {"frequency_cm-1": 433, "symmetry": "Bu (⊥ b)", "relative_intensity": 15, "raman_active": false, "kinetic_energy": "O 79%, Mg 21%", "motion": "stretches Mg–O"}, {"frequency_cm-1": 458, "symmetry": "Bg", "relative_intensity": null, "raman_active": true, "kinetic_energy": "O 87%", "motion": "stretches Mg–O"}, {"frequency_cm-1": 475, "symmetry": "Ag", "relative_intensity": null, "raman_active": true, "kinetic_energy": "O 94%", "motion": "bends MoO₄ groups"}, {"frequency_cm-1": 499, "symmetry": "Au (∥ b)", "relative_intensity": 7, "raman_active": false, "kinetic_energy": "O 94%", "motion": "bends MoO₄ groups"}, {"frequency_cm-1": 632, "symmetry": "Bu (⊥ b)", "relative_intensity": 100, "raman_active": false, "kinetic_energy": "O 79%, Mo 20%", "motion": "stretches Mo–O antisymmetrically"}, {"frequency_cm-1": 721, "symmetry": "Au (∥ b)", "relative_intensity": 35, "raman_active": false, "kinetic_energy": "O 91%", "motion": "stretches Mo–O antisymmetrically"}, {"frequency_cm-1": 732, "symmetry": "Bg", "relative_intensity": null, "raman_active": true, "kinetic_energy": "O 92%", "motion": "stretches Mo–O antisymmetrically"}, {"frequency_cm-1": 751, "symmetry": "Ag", "relative_intensity": null, "raman_active": true, "kinetic_energy": "O 94%", "motion": "stretches Mo–O"}, {"frequency_cm-1": 867, "symmetry": "Bu (⊥ b)", "relative_intensity": 58, "raman_active": false, "kinetic_energy": "O 79%, Mo 20%", "motion": "stretches Mo–O antisymmetrically"}, {"frequency_cm-1": 872, "symmetry": "Bg", "relative_intensity": null, "raman_active": true, "kinetic_energy": "O 80%, Mo 20%", "motion": "stretches Mo–O antisymmetrically"}, {"frequency_cm-1": 903, "symmetry": "Au (∥ b)", "relative_intensity": 14, "raman_active": false, "kinetic_energy": "O 96%", "motion": "stretches Mo–O"}, {"frequency_cm-1": 937, "symmetry": "Ag", "relative_intensity": null, "raman_active": true, "kinetic_energy": "O 90%", "motion": "stretches Mo–O"}]}, "structure": {"cell": {"a": 6.279, "b": 12.014, "c": 4.828, "beta": 130.02}, "sites": [["Mg", "4e", 0, 0.0901, 0.25], ["Mo", "4e", 0, 0.5992, 0.25], ["O", "8f", 0.2171, 0.3175, 0.7317], ["O", "8f", 0.2441, 0.4587, 0.2203]], "relaxed_in": "r²SCAN+rVV10", "starting_structure": "a calculated one from the Alexandria database"}, "ground_state": {"method": "r²SCAN+rVV10", "program": "dft", "energy_above_hull_meV_per_atom": 45, "magnetic_order": "none"}, "notes_on_the_results": {"notes": ["The Born charges, as means over directions and each element's atoms, are 2.41 for Mg, 4.85 for Mo and −1.81 for O. A line's dipole needn't follow from the mean Born charges, since their principal values run from 1.63 to 3.06 for Mg and from −3.52 to −0.78 for O.", "The remaining notes are on the crystal's structure and ground state.", "The crystal lies 45 meV per atom above another structure of this formula, one built by analogy with a form of ZnMoO₄, in space group P2/c.", "Another structure of this formula, a measured one (COD 2300504) in space group C2/m, lies 27 meV per atom below the crystal."]}, "run_times": {"this_property": ["r²SCAN+rVV10 finite-difference Γ-point phonons with their ground state (12 atoms, 60 k-points): 78 s on 16 vCPUs (Intel Xeon).", "r²SCAN DFPT permittivity and Born charges with their ground state (12 atoms, 60 k-points, further k-points of its own for the field's response): 13 s on 16 vCPUs (Intel Xeon).", "Together these used 24 vCPU-minutes."]}}